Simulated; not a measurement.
{"material": "Fm-3m TiN(100) on P-3m1 Co₂AlSi₂(11-20)", "family": "joints between two conductors", "design": {"substrate": "Co2AlSi2", "film": "TiN", "fit": 1}, "method": "One abrupt interface between two stoichiometric slabs in vacuum, at 0 K, with the film strained to the substrate. Indices are on the axes of each space group's standard setting. Each crystal was relaxed beforehand in r²SCAN+rVV10 in VASP. The learned potential PET-MAD ranked its faces and endings, and with D3 chose the arrangement, and but for magnetic metals and some other magnets set the film's thinning and inner displacements and each slab's far face, which DFT holds as they are. r²SCAN+rVV10 in our DFT code (PAW, 480 eV, dipole correction) relaxed up to 6 Å on each side of the interface, and the same atoms of each slab alone, for up to three pairs of endings. The values are those of the pair with the highest work of separation less the cost of its two cuts, which is the potential's less what the bare slabs gain in DFT.", "check_against_measurements": {"summary": "The works were compared with published values for 30 pairs. The 6 pairs of solid elements, whose values rest on estimated surface energies, were 0.27 J/m² off (root mean square), but the 24 of a metal on a carbide, nitride or boride, mostly measured as liquid drops and then raised by 28% (the median by which the solid metals' calculated surface energies exceed their liquids' measured surface tensions), were 1.3 J/m² too high on average, and their differences hardly beat predicting none (1.15 against 1.26 J/m²). The work functions of 41 faces, nearly all of elements, were 0.31 eV off, and 0.11 eV too low on average. Works between other compounds, and the distance, are unchecked. About a fifth of the library was added after this comparison: most of its magnets, ordered alloys and semimetals, every crystal of over 24 atoms, and those with Pr, Nd or a noble gas.", "properties": {"work of separation": {"bar": "missed, with an error in a change of 1.18 J/m², against a bar of 0.45 and 1.44 for predicting no change", "least_change_taken_as_resolved": "1.45 J/m²"}, "contact potential": {"bar": "missed, with an error in a change of 0.41 eV, against a bar of 0.30 and 0.82 for predicting no change", "least_change_taken_as_resolved": "0.45 eV"}}}, "warnings": ["Nothing tests how far the two crystals would react in time, or whether this interface could be grown. Other faces, endings or oxygen contents can give very different values."], "substrate": {"formula": "Co2AlSi2", "space_group": "P-3m1", "lattice_lengths_A": [3.884, 3.884, 4.58], "face": "(11-20)", "cells_in_the_ending": 1, "outer_planes_before_relaxing": "Co₂AlSi₂, Co₂AlSi₂ at 1.9 Å", "on_the_relaxed_bare_face": "each element's outermost atom lies at a depth of 0.0 Å for Al, 0.2 Å for Co and 0.2 Å for Si", "bare_work_function_eV": 5.01}, "film": {"formula": "TiN", "space_group": "Fm-3m", "lattice_lengths_A": [4.233, 4.233, 4.233], "face": "(100)", "cells_in_the_ending": 1, "outer_planes_before_relaxing": "TiN, TiN at 2.1 Å", "on_the_relaxed_bare_face": "each element's outermost atom lies at a depth of 0.0 Å for N and 0.2 Å for Ti", "note": "The lattice lengths are the unstrained crystal's, and the bare levels the strained film's.", "bare_work_function_eV": 2.88}, "fit": "10 cells of TiN(100) on 3 of Co₂AlSi₂(11-20), with [01-3] along [1-100], in 92.4 Å² and 210 atoms; the film is strained by +2.7% and +0.5% in the plane and −0.4% along its normal", "values": {"work_of_separation_J_per_m2": 1.68, "shortest_distance_across_A": 1.94, "contact_potential_eV": -2.13}, "standard_errors": {}, "definitions": {"work_of_separation_J_per_m2": "The energy to part the interface into two relaxed slabs, with the film still strained.", "shortest_distance_across_A": "The shortest distance between an atom of the substrate and one of the film.", "contact_potential_eV": "The film's work function less the substrate's, on the bare faces that join."}, "search": ["the learned potential PET-MAD, with D3's dispersion, relaxed 32 placings, and has a work of separation of 1.79 J/m² for this one", "Co₂AlSi₂ ends, before relaxing and in one cell of its face, in Co₂AlSi₂, Co₂AlSi₂ at 1.9 Å", "TiN ends, before relaxing and in one cell of its face, in TiN, TiN at 2.1 Å"], "other_endings": [], "bonding": "shortest distance across 1.94 Å (N–Co, the film's atom first); contacts within 1.17 times their covalent radii and 0.7 Å of both atoms' shortest: N–Co 3.2 per nm² at 1.94–2.06 Å, N–Al 2.2 per nm² at 2.03–2.09 Å, N–Si 1.1 per nm² at 2.04 Å, Ti–Co 6.5 per nm² at 2.36–3.18 Å, Ti–Si 7.6 per nm² at 2.64–3.05 Å, Ti–Al 5.4 per nm² at 2.72–2.92 Å", "structure": {"cell_A": [[0.0, 6.727, 0.0], [-13.741, 0.0, 0.0], [0.0, 0.0, 35.84]], "symbols": "Co Co Al Si Si Co Co Al Si Si Co Co Al Si Si Co Co Al Si Si Co Co Al Si Si Co Co Al Si Si Co Co Al Si Si Co Co Al Si Si Co Co Al Si Si Co Co Al Si Si Co Co Al Si Si Co Co Al Si Si Co Co Al Si Si Co Co Al Si Si Co Co Al Si Si Co Co Al Si Si Co Co Al Si Si Co Co Al Si Si Ti N Ti N Ti N Ti N Ti N Ti N Ti N Ti N Ti N Ti N Ti N Ti N Ti N Ti N Ti N Ti N Ti N Ti N Ti N Ti N Ti N Ti N Ti N Ti N Ti N Ti N Ti N Ti N Ti N Ti N Ti N Ti N Ti N Ti N Ti N Ti N Ti N Ti N Ti N Ti N Ti N Ti N Ti N Ti N Ti N Ti N Ti N Ti N Ti N Ti N Ti N Ti N Ti N Ti N Ti N Ti N Ti N Ti N Ti N Ti N", "substrate_atoms": 90, "positions_from_the_learned_potential_A": [[-5.28, 1.11, 6.8], [-8.46, 5.63, 6.8], [-9.15, 3.36, 6.6], [-7.55, 1.06, 6.81], [-6.19, 5.67, 6.81], [-5.33, 4.46, 8.7], [-8.41, 2.26, 8.7], [-9.16, 0.0, 8.71], [-7.58, 4.48, 8.63], [-6.16, 2.25, 8.63], [-5.32, 1.12, 10.63], [-8.42, 5.61, 10.63], [-9.16, 3.36, 10.63], [-7.57, 1.13, 10.61], [-6.17, 5.59, 10.61], [-5.32, 4.47, 12.58], [-8.41, 2.22, 12.58], [-9.16, 6.71, 12.58], [-7.56, 4.51, 12.58], [-6.17, 2.21, 12.55], [-5.35, 1.04, 14.54], [-8.35, 5.62, 14.61], [-8.9, 3.29, 14.54], [-7.57, 1.03, 14.45], [-6.14, 5.58, 14.55], [-5.17, 4.26, 16.76], [-8.63, 2.19, 16.82], [-9.78, 6.69, 16.71], [-7.57, 4.71, 16.68], [-6.25, 2.19, 16.26], [-0.7, 1.11, 6.8], [-3.88, 5.63, 6.8], [-4.57, 3.36, 6.6], [-2.96, 1.06, 6.81], [-1.61, 5.67, 6.81], [-0.75, 4.46, 8.7], [-3.83, 2.26, 8.7], [-4.58, 0.0, 8.71], [-3.0, 4.48, 8.63], [-1.58, 2.25, 8.63], [-0.74, 1.12, 10.63], [-3.84, 5.61, 10.63], [-4.58, 3.36, 10.63], [-2.99, 1.13, 10.61], [-1.59, 5.59, 10.61], [-0.76, 4.51, 12.56], [-3.85, 2.23, 12.56], [-4.59, 6.71, 12.57], [-3.0, 4.47, 12.53], [-1.59, 2.25, 12.54], [-0.74, 1.14, 14.48], [-3.85, 5.57, 14.56], [-4.69, 3.35, 14.49], [-3.0, 1.11, 14.41], [-1.59, 5.72, 14.41], [-0.65, 4.72, 16.81], [-3.82, 2.14, 16.26], [-3.97, 6.54, 16.71], [-2.82, 4.23, 16.05], [-1.61, 2.0, 16.43], [-9.86, 1.11, 6.8], [-13.04, 5.63, 6.8], [-13.73, 3.36, 6.6], [-12.13, 1.06, 6.81], [-10.77, 5.67, 6.81], [-9.91, 4.46, 8.7], [-12.99, 2.26, 8.7], [-0.0, 0.0, 8.71], [-12.16, 4.48, 8.63], [-10.74, 2.25, 8.63], [-9.9, 1.12, 10.63], [-13.0, 5.61, 10.63], [-0.0, 3.36, 10.63], [-12.15, 1.13, 10.61], [-10.75, 5.59, 10.61], [-9.89, 4.47, 12.61], [-12.99, 2.28, 12.57], [-13.71, 0.02, 12.53], [-12.16, 4.49, 12.56], [-10.73, 2.25, 12.57], [-9.87, 1.09, 14.57], [-13.05, 5.68, 14.52], [-0.18, 3.47, 14.51], [-12.16, 1.16, 14.43], [-10.76, 5.63, 14.41], [-9.88, 4.45, 16.2], [-13.07, 2.42, 16.27], [-13.47, 0.19, 16.6], [-12.12, 4.53, 16.22], [-10.84, 2.4, 16.13], [-2.07, 2.31, 29.07], [-1.39, 0.29, 29.24], [-1.39, 0.29, 27.09], [-2.07, 2.31, 27.11], [-2.08, 2.31, 25.02], [-1.39, 0.29, 24.99], [-1.39, 0.28, 22.89], [-2.08, 2.3, 22.92], [-2.08, 2.3, 20.83], [-1.39, 0.26, 20.8], [-1.44, 0.24, 18.76], [-2.05, 2.29, 18.8], [-4.82, 3.65, 29.07], [-4.13, 1.63, 29.24], [-4.14, 1.63, 27.09], [-4.82, 3.65, 27.11], [-4.83, 3.65, 25.02], [-4.14, 1.63, 24.99], [-4.14, 1.64, 22.9], [-4.83, 3.66, 22.9], [-4.82, 3.67, 20.82], [-4.13, 1.65, 20.79], [-4.17, 1.68, 18.71], [-4.86, 3.73, 18.7], [-3.45, 6.34, 29.07], [-2.76, 4.33, 29.24], [-2.76, 4.32, 27.09], [-3.45, 6.34, 27.11], [-3.45, 6.34, 25.02], [-2.76, 4.32, 24.99], [-2.77, 4.33, 22.9], [-3.45, 6.34, 22.91], [-3.46, 6.35, 20.79], [-2.77, 4.32, 20.77], [-2.8, 4.29, 18.65], [-3.48, 6.37, 18.67], [-8.95, 2.31, 29.07], [-8.26, 0.29, 29.24], [-8.26, 0.29, 27.09], [-8.95, 2.31, 27.11], [-8.95, 2.31, 25.02], [-8.26, 0.29, 24.99], [-8.27, 0.29, 22.89], [-8.95, 2.31, 22.9], [-8.96, 2.33, 20.8], [-8.26, 0.31, 20.82], [-8.13, 0.37, 18.81], [-8.89, 2.33, 18.74], [-7.57, 5.0, 29.07], [-6.88, 2.98, 29.24], [-6.89, 2.98, 27.09], [-7.57, 5.0, 27.11], [-7.57, 5.0, 25.02], [-6.88, 2.98, 24.99], [-6.89, 2.99, 22.9], [-7.58, 5.0, 22.9], [-7.59, 5.01, 20.8], [-6.89, 3.0, 20.79], [-6.85, 3.0, 18.7], [-7.59, 5.05, 18.64], [-6.2, 0.96, 29.07], [-5.51, 5.67, 29.24], [-5.51, 5.67, 27.09], [-6.2, 0.96, 27.11], [-6.2, 0.96, 25.02], [-5.51, 5.67, 24.99], [-5.51, 5.68, 22.9], [-6.2, 0.97, 22.93], [-6.19, 0.99, 20.85], [-5.51, 5.68, 20.83], [-5.57, 5.74, 18.81], [-6.18, 0.97, 18.77], [-11.69, 3.65, 29.07], [-11.01, 1.63, 29.24], [-11.01, 1.63, 27.09], [-11.69, 3.65, 27.11], [-11.7, 3.65, 25.02], [-11.01, 1.63, 24.99], [-11.01, 1.63, 22.9], [-11.69, 3.64, 22.93], [-11.68, 3.63, 20.84], [-11.01, 1.62, 20.78], [-11.06, 1.65, 18.71], [-11.69, 3.63, 18.83], [-10.32, 6.34, 29.07], [-9.63, 4.33, 29.24], [-9.63, 4.32, 27.09], [-10.32, 6.34, 27.11], [-10.32, 6.34, 25.02], [-9.63, 4.32, 24.99], [-9.64, 4.34, 22.9], [-10.32, 6.34, 22.9], [-10.31, 6.35, 20.76], [-9.63, 4.34, 20.76], [-9.68, 4.29, 18.58], [-10.29, 6.39, 18.65], [-0.7, 5.0, 29.07], [-0.01, 2.98, 29.24], [-0.02, 2.98, 27.09], [-0.7, 5.0, 27.11], [-0.7, 5.0, 25.02], [-0.01, 2.98, 24.99], [-0.01, 2.96, 22.91], [-0.7, 4.99, 22.9], [-0.72, 4.96, 20.8], [-0.01, 2.94, 20.79], [-0.02, 2.92, 18.71], [-0.73, 4.91, 18.72], [-13.07, 0.96, 29.07], [-12.38, 5.67, 29.24], [-12.38, 5.67, 27.09], [-13.07, 0.96, 27.11], [-13.07, 0.96, 25.02], [-12.38, 5.67, 24.99], [-12.38, 5.67, 22.89], [-13.07, 0.95, 22.9], [-13.08, 0.92, 20.77], [-12.38, 5.65, 20.81], [-12.39, 5.57, 18.77], [-13.08, 0.85, 18.65]], "relaxed_positions_A": [[-5.28, 1.11, 6.8], [-8.46, 5.63, 6.8], [-9.15, 3.36, 6.6], [-7.55, 1.06, 6.81], [-6.19, 5.67, 6.81], [-5.33, 4.46, 8.7], [-8.41, 2.26, 8.7], [-9.16, 0.0, 8.71], [-7.58, 4.48, 8.63], [-6.16, 2.25, 8.63], [-5.32, 1.12, 10.63], [-8.42, 5.61, 10.63], [-9.16, 3.36, 10.63], [-7.57, 1.13, 10.61], [-6.17, 5.59, 10.61], [-5.32, 4.47, 12.59], [-8.42, 2.22, 12.59], [-9.14, 6.71, 12.6], [-7.55, 4.49, 12.57], [-6.18, 2.2, 12.55], [-5.34, 1.06, 14.55], [-8.36, 5.61, 14.66], [-8.95, 3.28, 14.55], [-7.57, 1.04, 14.5], [-6.15, 5.58, 14.53], [-5.17, 4.27, 16.8], [-8.52, 2.23, 16.84], [-9.76, 6.7, 16.74], [-7.56, 4.62, 16.67], [-6.2, 2.16, 16.31], [-0.7, 1.11, 6.8], [-3.88, 5.63, 6.8], [-4.57, 3.36, 6.6], [-2.96, 1.06, 6.81], [-1.61, 5.67, 6.81], [-0.75, 4.46, 8.7], [-3.83, 2.26, 8.7], [-4.58, 0.0, 8.71], [-3.0, 4.48, 8.63], [-1.58, 2.25, 8.63], [-0.74, 1.12, 10.63], [-3.84, 5.61, 10.63], [-4.58, 3.36, 10.63], [-2.99, 1.13, 10.61], [-1.59, 5.59, 10.61], [-0.76, 4.5, 12.57], [-3.86, 2.22, 12.57], [-4.6, 6.7, 12.57], [-3.0, 4.46, 12.53], [-1.6, 2.24, 12.53], [-0.73, 1.13, 14.44], [-3.85, 5.57, 14.58], [-4.67, 3.35, 14.52], [-2.99, 1.1, 14.43], [-1.59, 5.69, 14.42], [-0.67, 4.67, 16.87], [-3.8, 2.15, 16.3], [-4.06, 6.55, 16.73], [-2.85, 4.25, 16.11], [-1.59, 2.1, 16.35], [-9.86, 1.11, 6.8], [-13.04, 5.63, 6.8], [-13.73, 3.36, 6.6], [-12.13, 1.06, 6.81], [-10.77, 5.67, 6.81], [-9.91, 4.46, 8.7], [-12.99, 2.26, 8.7], [-0.0, 0.0, 8.71], [-12.16, 4.48, 8.63], [-10.74, 2.25, 8.63], [-9.9, 1.12, 10.63], [-13.0, 5.61, 10.63], [-0.0, 3.36, 10.63], [-12.15, 1.13, 10.61], [-10.75, 5.59, 10.61], [-9.88, 4.47, 12.62], [-12.98, 2.26, 12.57], [-13.72, 0.01, 12.53], [-12.14, 4.48, 12.55], [-10.74, 2.24, 12.56], [-9.87, 1.07, 14.6], [-13.05, 5.65, 14.5], [-0.08, 3.43, 14.51], [-12.15, 1.15, 14.46], [-10.76, 5.61, 14.45], [-9.89, 4.42, 16.26], [-13.09, 2.37, 16.36], [-13.6, 0.11, 16.46], [-12.13, 4.49, 16.26], [-10.84, 2.36, 16.2], [-2.09, 2.34, 29.14], [-1.4, 0.32, 29.31], [-1.41, 0.32, 27.15], [-2.09, 2.34, 27.17], [-2.1, 2.34, 25.08], [-1.4, 0.32, 25.06], [-1.39, 0.33, 22.95], [-2.09, 2.34, 23.0], [-2.12, 2.33, 20.91], [-1.4, 0.3, 20.85], [-1.42, 0.33, 18.83], [-2.08, 2.36, 18.89], [-4.84, 3.68, 29.14], [-4.15, 1.67, 29.31], [-4.15, 1.67, 27.15], [-4.84, 3.68, 27.17], [-4.84, 3.69, 25.08], [-4.15, 1.67, 25.06], [-4.17, 1.66, 22.97], [-4.84, 3.69, 22.98], [-4.81, 3.69, 20.89], [-4.16, 1.68, 20.85], [-4.2, 1.71, 18.74], [-4.86, 3.77, 18.78], [-3.47, 6.37, 29.14], [-2.78, 4.36, 29.31], [-2.78, 4.36, 27.15], [-3.47, 6.37, 27.17], [-3.47, 6.38, 25.08], [-2.78, 4.36, 25.06], [-2.79, 4.35, 22.97], [-3.46, 6.37, 22.98], [-3.47, 6.41, 20.86], [-2.79, 4.37, 20.84], [-2.79, 4.31, 18.75], [-3.46, 6.4, 18.72], [-8.96, 2.34, 29.14], [-8.27, 0.32, 29.31], [-8.28, 0.32, 27.15], [-8.96, 2.34, 27.17], [-8.97, 2.34, 25.08], [-8.28, 0.32, 25.06], [-8.27, 0.33, 22.94], [-8.97, 2.35, 22.96], [-8.98, 2.37, 20.86], [-8.27, 0.34, 20.87], [-8.14, 0.42, 18.88], [-8.91, 2.35, 18.78], [-7.59, 5.03, 29.14], [-6.9, 3.01, 29.31], [-6.9, 3.01, 27.15], [-7.59, 5.03, 27.17], [-7.59, 5.03, 25.08], [-6.9, 3.01, 25.06], [-6.89, 3.03, 22.96], [-7.6, 5.03, 22.98], [-7.64, 5.03, 20.88], [-6.9, 3.04, 20.85], [-6.84, 3.02, 18.76], [-7.61, 5.08, 18.66], [-6.21, 0.99, 29.14], [-5.53, 5.7, 29.31], [-5.53, 5.7, 27.15], [-6.21, 0.99, 27.17], [-6.22, 0.99, 25.08], [-5.53, 5.7, 25.06], [-5.54, 5.7, 22.96], [-6.22, 1.0, 23.0], [-6.2, 1.04, 20.92], [-5.53, 5.72, 20.88], [-5.58, 5.75, 18.88], [-6.19, 1.0, 18.83], [-11.71, 3.68, 29.14], [-11.02, 1.67, 29.31], [-11.03, 1.67, 27.15], [-11.71, 3.68, 27.17], [-11.71, 3.69, 25.08], [-11.02, 1.67, 25.06], [-11.05, 1.65, 22.96], [-11.71, 3.68, 23.0], [-11.66, 3.68, 20.91], [-11.03, 1.65, 20.85], [-11.17, 1.66, 18.79], [-11.71, 3.66, 18.89], [-10.34, 6.37, 29.14], [-9.65, 4.36, 29.31], [-9.65, 4.36, 27.15], [-10.34, 6.37, 27.17], [-10.34, 6.38, 25.08], [-9.65, 4.36, 25.06], [-9.66, 4.37, 22.97], [-10.33, 6.38, 22.97], [-10.31, 6.37, 20.83], [-9.65, 4.37, 20.81], [-9.71, 4.29, 18.61], [-10.3, 6.44, 18.68], [-0.72, 5.03, 29.14], [-0.03, 3.01, 29.31], [-0.03, 3.01, 27.15], [-0.72, 5.03, 27.17], [-0.72, 5.03, 25.08], [-0.03, 3.01, 25.06], [-0.01, 3.01, 22.98], [-0.73, 5.02, 22.97], [-0.77, 4.99, 20.88], [-0.03, 2.99, 20.87], [-0.03, 2.98, 18.8], [-0.74, 4.97, 18.78], [-13.09, 0.99, 29.14], [-12.4, 5.7, 29.31], [-12.4, 5.7, 27.15], [-13.08, 0.99, 27.17], [-13.09, 0.99, 25.08], [-12.4, 5.7, 25.06], [-12.4, 5.7, 22.95], [-13.09, 0.99, 22.99], [-13.1, 0.98, 20.88], [-12.4, 5.69, 20.86], [-12.44, 5.61, 18.84], [-13.11, 0.91, 18.75]], "largest_force_eV_per_A": 0.055}, "run_times": ["structure search with the learned potential PET-MAD and D3 (210 atoms): 470 s on 16 vCPUs (AMD EPYC).", "r²SCAN+rVV10 relaxation of a slab in our DFT code, 3 runs (90 to 210 atoms): 134 to 830 s each on 16 vCPUs (AMD EPYC, Intel Xeon).", "r²SCAN+rVV10 single point of a slab in our DFT code, 3 runs (90 to 210 atoms): 97 to 354 s each on 16 vCPUs (AMD EPYC)."]}